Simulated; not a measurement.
{"formula": "Sr2RhAgC", "space_group": "P4/mmm", "property": "Bader charges", "method": {"name": "r²SCAN, with Bader's analysis of the density", "program": "our DFT code", "known_error": "In our tests on over 100 crystals, our DFT code's and VASP's mean charges of an element differed by 0.01 e in the median, and by about 0.3 e at most, in perchlorates, where our DFT code's match a calculation with all the electrons."}, "notes": ["A Bader charge is not an oxidation state: in a salt it's usually smaller, and in an alloy it also counts how the atoms share the space.", "Our own script averages the atoms' charges, and gives any maximum of the density on a bond between two like atoms of a non-metal or metalloid to those atoms.", "Electrons between the atoms, as in an electride, count as an atom's unless the density has a maximum there."], "structure": {"cell": {"a": 5.51, "c": 3.854}, "sites": [["Sr", "2e", 0, 0.5, 0.5], ["Rh", "1a", 0, 0, 0], ["Ag", "1c", 0.5, 0.5, 0], ["C", "1b", 0, 0, 0.5]], "relaxed_in": "r²SCAN", "starting_structure": "a calculated one from the Alexandria database"}, "values": {"mean_charges_e": {"Sr": 1.39, "Rh": -0.58, "Ag": -0.96, "C": -1.23}, "mean_basin_volumes_Å3": {"Sr": 19.6, "Rh": 28.0, "Ag": 35.0, "C": 14.9}}, "ground_state": {"method": "r²SCAN", "program": "our DFT code", "energy_above_hull_meV_per_atom": 81, "magnetic_order": "none"}, "run_times": {"this_property": ["Our DFT code, r²SCAN single point with Bader charges (5 atoms, 784 k-points): 24 s on 4 vCPUs (Intel Xeon)."]}}